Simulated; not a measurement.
{"material": "amorphous C₆₉N₁₃Si₁₁O₇ at 3.003 g/cm³", "nominal_atomic_percent": {"C": 69.0, "N": 13.0, "O": 7.0, "Si": 11.0}, "how_its_cells_were_made": "Learned potentials (NEPs) cooled 6 melts of about 101 atoms (starting temperature 4800 to 5500 K) at 11 to 710 K/ps, at the stated density. Of several coolings of each, the amorphous one of lowest energy was annealed by the learned potential PET-MAD. The amorphous ones were 5 from NEP89. VASP, in r²SCAN+rVV10 without spin, then relaxed each glass's atoms at 0 K. Springs hindered gas molecules from forming while it was hot, and O from bonding to C or H. The density is an input. So fast a quench leaves far more dangling bonds than a real film has, and the composition may really crystallise or unmix.", "caution": "Some of these results are doubtful; see the notes after them.", "remarks": ["Some of these results are doubtful; see the notes after them."], "cells": 5, "density": {"method": "It's an input.", "g_per_cm3": 3.0}, "pressure": {"method": "The static pressure at that density, in r²SCAN+rVV10 by our DFT code.", "known_error": "It was within 1.5 GPa of VASP's in 19 films. It depends on the quench, and isn't a prediction of a deposited film's stress.", "caution": "Some of these results are doubtful; see the notes after them.", "gpa": 10.6, "notes_on_the_results": {"caution": ["At this density the quenched network is strongly compressed, so the values below aren't those of a film that is free of stress."]}}, "thermal_conductivity": {"method": "Calculated by the harmonic theory of Allen and Feldman, in r²SCAN+rVV10 without spin, by our plane-wave PAW DFT code. That relaxed each cell's atoms again at its volume, to 0.003 eV/Å, and found its force constants by perturbation theory, at 500 eV and the k-point (¼, ¼, ¼). They were interpolated to 4×4×4 wavevectors. The long-ranged forces of the Born charges are left out in every cell, where the filled and empty levels at that k-point, which may be a defect's, lie within 0.5 eV, and the levels there are smeared by 0.05 eV. A mode's diffusivity sums its couplings to the others by the heat flux, and we gave that sum's delta function a Gaussian's standard deviation of 2.5 to 2.6 meV, which is four spacings of the lower half of the modes. The modes have Bose–Einstein statistics, and the structure is frozen at every temperature. Anharmonicity, the long free paths of sound waves, any electrons' heat and a film's interfaces are left out.", "known_error": "It failed its check, and can read far too low. For 17 films of silicon nitride, silicon and carbon at room temperature, it gave a median 0.7 of the measured value, and 0.4 to 1.0 for eight in ten. It told them apart no better than one constant does. Hydrogenated silicon came out at a third of the measured value, and a bulk diamond-like carbon at under a tenth. Three carbon films read 0.8 to 1.5 at room temperature, and 0.4 to 0.9 at 100 K.", "numerical_tests": "In tests on ten networks' cells, more k-points moved the value at 300 K by 1% or less, and the Born charges' forces by up to 3%. Twice the atoms raised silicon's by 11%. VASP's force constants, with our own sum, agreed within about 1% in one cell.", "cautions": ["Some of these results are doubtful; see the notes after them."], "at_300_k_w_per_m_k": 1.65, "its_standard_error_over_the_cells": 0.04, "by_cell_at_300_k_w_per_m_k": {"1": 1.54, "2": 1.6, "3": 1.73, "4": 1.6, "5": 1.76}, "thermal_diffusivity_at_300_k_mm2_per_s": 0.78, "by_temperature_w_per_m_k": {"100 K": 0.422, "150 K": 0.772, "200 K": 1.11, "250 K": 1.4, "300 K": 1.65, "400 K": 2.01, "500 K": 2.25, "600 K": 2.41}, "notes_on_the_results": {"cautions": ["In every cell, halving or doubling the Gaussian changes the value at 100 K by 18 to 22%."]}}, "minimum_thermal_conductivity": {"method": "Cahill and Pohl's formula, for comparison, with the speeds of sound from Voigt's averages of VASP's r²SCAN+rVV10 elastic constants. For those a learned potential proposed how the ions follow a strain.", "known_error": "For 17 films, the value at 300 K was a median 0.75 of the measured one, and 0.55 to 1.5 for eight in ten. It told them apart no better than one constant does.", "longitudinal_and_transverse_speeds_km_per_s": [12.4, 7.14], "at_300_k_w_per_m_k": 1.9, "at_high_temperature_w_per_m_k": 3.7}, "thermodynamics": {"method": "Our harmonic sums over the same r²SCAN+rVV10 modes of our DFT code, at constant volume.", "known_error": "They weren't checked against measurements. They leave out anharmonicity, expansion, the glass transition and the configurational entropy.", "heat_capacity_j_per_g_k": {"100 K": 0.123, "150 K": 0.262, "200 K": 0.414, "250 K": 0.563, "300 K": 0.703, "400 K": 0.941, "500 K": 1.12, "600 K": 1.26}, "vibrational_entropy_at_300_k_j_per_k_and_mole_of_atoms": 6.38, "zero_point_energy_mev_per_atom": 152.0}, "vibrations": {"method": "Our sums over the same harmonic r²SCAN+rVV10 modes and Allen–Feldman diffusivities of our DFT code, with the cells pooled. A participation ratio is 1 where all atoms share a mode's energy equally.", "known_error": "They weren't checked against measurements. In four cells of various glasses, VASP's wavenumbers agreed within about 5 cm⁻¹ (root mean square). So small a cell describes the lowest band poorly, and overstates a localised mode's participation ratio.", "columns": ["per cent of the modes", "their mean diffusivity in mm²/s", "per cent of the conductivity at 300 K", "their mean participation ratio at Γ"], "by_wavenumber_per_cm": {"0 to 100": [0.4, 3.857, 4.8, 0.08], "100 to 200": [3.4, 1.158, 12.0, 0.26], "200 to 300": [6.0, 0.981, 16.6, 0.36], "300 to 400": [7.9, 0.865, 17.3, 0.39], "400 to 500": [8.8, 0.759, 14.6, 0.43], "500 to 600": [8.1, 0.734, 11.0, 0.48], "600 to 700": [8.8, 0.698, 9.2, 0.46], "700 to 800": [9.0, 0.592, 6.4, 0.47], "800 to 900": [8.0, 0.531, 4.0, 0.41], "900 to 1000": [6.6, 0.429, 2.0, 0.26], "1000 to 1100": [6.4, 0.341, 1.2, 0.25], "1100 to 1200": [6.3, 0.256, 0.6, 0.23], "1200 to 1300": [5.4, 0.191, 0.3, 0.22], "1300 to 1400": [4.4, 0.092, 0.1, 0.16], "1400 to 1500": [4.3, 0.074, 0.0, 0.13], "1500 to 1600": [3.7, 0.046, 0.0, 0.1], "1600 to 1700": [2.2, 0.017, 0.0, 0.06], "1700 to 1800": [0.3, 0.01, 0.0, 0.03]}}, "notes_on_the_results": {"caution": ["Some or all of this glass's cells have partly unmixed, into domains about as wide as a cell. So the values can depend on the cell's size, and needn't be a uniform glass's."], "remarks": ["1 of the 6 melts ended with crystallites or stacked layers, and is left out."]}, "run_times": ["r²SCAN+rVV10 relaxation, perturbation theory and Allen–Feldman sums in our DFT code, 5 runs (97 to 103 atoms): 314 to 446 s each on 16 vCPUs (AMD EPYC)."]}